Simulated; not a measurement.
{"formula": "BaCdBiF", "space_group": "P4/nmm", "property": "effective masses", "method": {"name": "r²SCAN+rVV10 without spin–orbit coupling or phonons, as the bare bands' conductivity masses, averaged over each edge's carriers at 300 K", "program": "The DFT code and BoltzTraP2 26.3.1", "known_error": "In our tests on two lead chalcogenides, of whose gaps spin–orbit coupling takes much, masses without it were about four times the measured ones or more."}, "notes": ["A carrier's mass is the harmonic mean over directions.", "The distance to the next band is the least at one k-point, among the states within 0.1 eV of the edge.", "Spin–orbit coupling splits a degenerate valence top, and can make the holes' density-of-states mass lighter.", "Values are capped at 50 mₑ. A heavier mass is only rough, and the interpolation's noise can make it far too light.", "The remaining notes are on the crystal's structure and ground state.", "Without spin–orbit coupling, the gap in r²SCAN+rVV10 of a compound of Pb, Bi or Po can be far wider than the real one, as it is in PbTe and Bi₂Te₃.", "With spin–orbit coupling a gap in r²SCAN+rVV10 is usually too narrow, so it needn't be nearer the real one than the gap without."], "caution": "Some of these results are doubtful; see the notes after them.", "structure": {"origin_choice": 2, "cell": {"a": 4.661, "c": 9.686}, "sites": [["Ba", "2c", 0.25, 0.25, 0.3634], ["Cd", "2a", 0.75, 0.25, 0], ["Bi", "2c", 0.25, 0.25, 0.806], ["F", "2b", 0.75, 0.25, 0.5]], "relaxed_in": "r²SCAN+rVV10", "starting_structure": "a calculated one, made by putting other elements into a structure from the Materials Project or the Crystallography Open Database and relaxing it with the learned potential PET-OMat"}, "values": {"electron_mass_mₑ": 0.2, "electron_masses_by_direction_mₑ": {"in the ab plane": 0.13, "along c": 3.3}, "electron_density_of_states_mass_mₑ": 0.35, "effective_density_of_conduction_states_at_300_K_per_cm3": 5.2e+18, "conduction_bottom_at": "Γ", "distance_to_the_next_conduction_band_eV": 0.74, "hole_mass_mₑ": 0.41, "hole_masses_by_direction_mₑ": {"in the ab plane": 0.27, "along c": "over 50"}, "hole_density_of_states_mass_mₑ": 2.4, "effective_density_of_valence_states_at_300_K_per_cm3": 9.2e+19, "valence_top_at": "Γ", "distance_to_the_next_valence_band_eV": 0.0}, "ground_state": {"method": "r²SCAN+rVV10", "program": "dft", "energy_above_hull_meV_per_atom": 0, "magnetic_order": "none"}, "notes_on_the_results": {"notes": ["Spin–orbit coupling, which is left out, takes much of HSE06's gap, so the real masses may be far from these, and even several times lighter.", "Holes, whose edge lies at Γ: 0.27 mₑ in the ab plane and 130 along c, with a harmonic mean of 0.41. Their density-of-states mass, with all bands and valleys, is 2.38 mₑ. Two bands meet at the edge, to within 5 meV.", "Spin–orbit coupling may invert these bands, which would make these masses false."]}, "run_times": {"this_property": ["r²SCAN+rVV10 single point with band energies, 2 runs (8 atoms, 100 k-points): 5 s (bands at 1 k-point) and 21 s (bands at 40 k-points) on 4 vCPUs (Intel Xeon).", "r²SCAN+rVV10 single point with band energies, 5 runs (8 atoms, 100 k-points): from 13 s (bands at 111 k-points) to 17 s (bands at 248 k-points) on 16 vCPUs (Intel Xeon), summing to 73 s.", "BoltzTraP2, band interpolation and Boltzmann transport (8 atoms, 3 bands, 625 irreducible k-points): 18 s on 4 vCPUs (AMD EPYC).", "Together these used 22 vCPU-minutes."]}}